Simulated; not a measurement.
{"formula": "ZrTi2CuN", "space_group": "P4/mmm", "property": "relaxed structure and formation energy", "method": {"name": "r²SCAN", "program": "dft", "known_error": "On compounds other than oxides and halides in our tests, it missed measured formation enthalpies by 0.06 eV per atom and volumes by 1.6% on average. Its competing phases and elements may have used any of our builds. Put on one zero, their energies agreed within 0.13 meV per atom in nine of ten, but about one magnetic run in fifty ended in another state."}, "notes": ["A learned potential took the relaxation's first steps, and DFT finished it. No distortion of lower symmetry was looked for, except any that an order of spins or orbitals brings, so the crystal may be unstable against one.", "The hull is built from a list of measured and predicted phases of these elements, in the same method. Most of those were relaxed by a learned potential and then loosely by DFT, which in a few left the potential's cell as it was.", "In our tests the cohesive energies of 22 transition metals missed by 0.4 eV per atom on average, and a compound carries its elements' errors in proportion.", "The states at the Fermi level are averaged over about 0.1 eV.", "Our list of phases has no other structure of this formula, so none was compared."], "caution": "Some of these results are doubtful; see the notes after them.", "values": {"formation_energy_eV_per_atom": -0.852, "energy_above_hull_meV_per_atom": 91, "cohesive_energy_eV_per_atom": 5.6, "band_gap_eV": 0.0, "states_at_fermi_level_per_eV_per_atom": 0.5, "unenhanced_sommerfeld_coefficient_mJ_per_K2_per_mol_of_atoms": 1.18, "density_g_per_cm3": 5.99, "volume_Å3_per_atom": 14.67, "magnetic_order": "antiferromagnetic", "kind_of_order_is_decided_in_this_method": true, "net_moment_μB_per_formula_unit": 0.0, "dimensions_of_bonding": 3, "is_polar": false, "nearest_neighbours_Å": {"Ti–N": 2.03, "Zr–N": 2.22, "Zr–Cu": 2.88}, "neighbours": {"Zr": "2 N at 2.22 Å (180° apart), 4 Cu at 2.88 Å and 8 Ti at 3.01 Å", "Ti": "2 N at 2.03 Å (180° apart), 4 Ti at 2.88 Å, 4 Zr at 3.01 Å and 4 Cu at 3.01 Å", "Cu": "4 Zr at 2.88 Å and 8 Ti at 3.01 Å [cuboctahedron]", "N": "4 Ti at 2.03 Å and 2 Zr at 2.22 Å [NTi₄Zr₂ octahedron]"}, "lowest_mixture_of_other_formulas": [{"formula": "Ti3CuN", "space_group": "Cmcm", "share_of_atoms": 0.667, "formation_energy_eV_per_atom": -0.941, "structure_is_from": "Alexandria"}, {"formula": "Zr3CuN", "space_group": "Cmcm", "share_of_atoms": 0.333, "formation_energy_eV_per_atom": -0.948, "structure_is_from": "Alexandria"}], "energy_above_that_mixture_meV_per_atom": 91}, "structure": {"cell": {"a": 4.068, "c": 4.432}, "sites": [["Zr", "1a", 0, 0, 0], ["Ti", "2e", 0, 0.5, 0.5], ["Cu", "1c", 0.5, 0.5, 0], ["N", "1b", 0, 0, 0.5]], "relaxed_in": "r²SCAN", "before_relaxation": {"source": "a calculated one from the Alexandria database", "space_group": "P4/mmm", "cell": {"a": 4.093, "c": 4.444}, "sites": [["Zr", "1a", 0, 0, 0], ["Ti", "2e", 0, 0.5, 0.5], ["Cu", "1c", 0.5, 0.5, 0], ["N", "1b", 0, 0, 0.5]]}}, "notes_on_the_results": {"notes": ["The formation energy is relative to ω-Zr (lower in r²SCAN than its usual form), ω-Ti (lower in r²SCAN than its usual form), fcc Cu and N₂ molecules.", "DFT often gives a metal weak moments that the real one lacks, so this one's may not be real."]}, "run_times": {"relaxation_and_ground_state": ["The learned potential PET-MAD, first guess at the structure, which DFT may not use (5 atoms): 12 s on 4 vCPUs (AMD EPYC).", "r²SCAN single point, 10 runs: from 9 s (5 atoms, 128 k-points, spin-polarised) to 77 s (10 atoms, 576 k-points, spin-polarised) on 4 vCPUs (Intel Xeon), summing to 5.2 min.", "r²SCAN relaxation (5 atoms, 490 k-points, spin-polarised, 5 steps): 33 s on 4 vCPUs (Intel Xeon).", "r²SCAN relaxation (10 atoms, 576 k-points, spin-polarised, 4 steps): 21 s on 16 vCPUs (Intel Xeon).", "r²SCAN single point with band energies (10 atoms, 576 k-points, bands at 160 k-points, spin-polarised): 25 s on 16 vCPUs (Intel Xeon).", "Together these used 36 vCPU-minutes."]}}